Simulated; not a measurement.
{"formula": "C10H15N3O8", "space_group": "P1", "property": "orbital make-up of the electronic states", "method": {"name": "r²SCAN+rVV10, with Löwdin's projections of the states", "program": "our DFT code", "known_error": "In our tests on 61 crystals, our DFT code and VASP agreed within 0.05 eV on a centre and 1 point on a share nine times in ten, but another choice of orbitals often changes a share by 10 to 60% of itself, and typically moves a centre by 0.1 eV, or by 0.3 for an early metal's d and 0.7 for a metal's p."}, "notes": ["Our DFT code projects the states on free atoms' orbitals, made orthogonal by Löwdin's method, and our own script averages over energy, so counts and shares are approximate.", "A shell's centre is the mean energy of the middle 80% of its filled states, over all its element's atoms, and its marks are the means around their 10% and 90% points. Its count includes its share of the bonds, so a formally empty shell has one too.", "Energies are from the valence-band top, and states are counted down to −12 eV. A shell may have gaps between its marks, so its centre is a mean and needn't be a level. Weight in a distant band can pull a mark far out, and the centre too.", "The shares of the highest filled and the lowest empty state are means over any states that are degenerate with them. Those within 0.3 eV can differ, since a flatter band nearby can outweigh that state.", "The rest of the states lies in shells that aren't named, such as most elements' outer s, or in no orbital, as between the atoms.", "The remaining notes are on the crystal's structure and ground state.", "In a crystal of molecules, the gap in r²SCAN+rVV10 was typically 35 to 45% narrower than by G₀W₀ in our tests."], "caution": "Some of these results are doubtful; see the notes after them.", "values": {"filled_shells": {"C 2p": {"electrons_per_atom": 2.4, "centre_eV": -5.45, "lower_mark_eV": -9.7, "upper_mark_eV": -1.2}, "H 1s": {"electrons_per_atom": 0.6, "centre_eV": -6.5, "lower_mark_eV": -10.5, "upper_mark_eV": -2.9}, "O 2p": {"electrons_per_atom": 4.7, "centre_eV": -3.23, "lower_mark_eV": -7.7, "upper_mark_eV": -0.5}, "N 2p": {"electrons_per_atom": 3.7, "centre_eV": -6.48, "lower_mark_eV": -10.6, "upper_mark_eV": -2.3}}, "shares_within_0.3_eV_of_the_valence_band_top_percent": {"O 2p": 56, "C 2p": 38, "N 2p": 2, "H 1s": 1, "the rest": 3}, "shares_within_0.3_eV_of_the_conduction_band_bottom_percent": {"C 2p": 52, "O 2p": 25, "N 2p": 12, "H 1s": 4, "the rest": 8}, "shares_of_the_highest_filled_state_percent": {"O 2p": 62, "C 2p": 31, "N 2p": 2, "H 1s": 1, "the rest": 4}, "shares_of_the_lowest_empty_state_percent": {"C 2p": 53, "N 2p": 19, "O 2p": 18, "H 1s": 2, "the rest": 9}}, "structure": {"cell": {"a": 5.199, "b": 7.636, "c": 8.178, "alpha": 71.05, "beta": 76.94, "gamma": 80.51}, "sites": [["C", "1a", 0, 0, 0], ["C", "1a", 0.0265, 0.0727, 0.1501], ["C", "1a", 0.5199, 0.4144, 0.2788], ["C", "1a", 0.5498, 0.1104, 0.333], ["C", "1a", 0.7328, 0.3396, 0.6309], ["C", "1a", 0.7794, 0.1713, 0.2237], ["C", "1a", 0.7991, 0.5409, 0.5776], ["C", "1a", 0.8457, 0.5731, 0.7451], ["C", "1a", 0.8764, 0.815, 0.0774], ["C", "1a", 0.9456, 0.7633, 0.6931], ["H", "1a", 0.0984, 0.9558, 0.2541], ["H", "1a", 0.1791, 0.1695, 0.0983], ["H", "1a", 0.2019, 0.4385, 0.765], ["H", "1a", 0.2072, 0.2642, 0.4451], ["H", "1a", 0.2663, 0.9039, 0.8079], ["H", "1a", 0.3486, 0.0989, 0.8276], ["H", "1a", 0.4, 0.8972, 0.9794], ["H", "1a", 0.4517, 0.5562, 0.2756], ["H", "1a", 0.4877, 0.9726, 0.3921], ["H", "1a", 0.6251, 0.6331, 0.5359], ["H", "1a", 0.6542, 0.5729, 0.8346], ["H", "1a", 0.8235, 1.0296, 0.6306], ["H", "1a", 0.8896, 0.4544, 0.1219], ["H", "1a", 0.8795, 0.1023, 0.9135], ["H", "1a", 0.9983, 0.5945, 0.3326], ["O", "1a", 0.0201, 0.4324, 0.8319], ["O", "1a", 0.0355, 0.6688, 0.0993], ["O", "1a", 0.0317, 0.5775, 0.4502], ["O", "1a", 0.1802, 0.784, 0.6729], ["O", "1a", 0.516, 0.3019, 0.731], ["O", "1a", 0.6291, 0.8231, 0.1219], ["O", "1a", 0.7541, 0.8993, 0.6714], ["O", "1a", 0.9035, 0.2226, 0.5753], ["N", "1a", 0.2694, 0.9732, 0.8966], ["N", "1a", 0.3931, 0.2637, 0.3644], ["N", "1a", 0.7523, 0.3613, 0.1924]], "relaxed_in": "r²SCAN+rVV10", "starting_structure": "a measured one from the Crystallography Open Database"}, "ground_state": {"method": "r²SCAN+rVV10", "program": "our DFT code", "energy_above_hull_meV_per_atom": 161, "magnetic_order": "none"}, "notes_on_the_results": {"notes": ["What a shell has below the lowest energy that is counted, as in the 2s bands of N, O and F, is left out, so its count can be short. That limit may run through a band here, so the marks and centres of H 1s and N 2p may depend on it.", "The remaining notes are on the crystal's structure and ground state.", "Its volume ends 6% smaller than in the measured structure from which it began. The calculation leaves out thermal and zero-point expansion."]}, "run_times": {"this_property": ["Our DFT code, r²SCAN+rVV10 single point with density of states (36 atoms, 80 k-points, 704-point k-mesh for the density of states): 2.4 min on 16 vCPUs (AMD EPYC)."]}}